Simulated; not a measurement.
{"formula": "ZrMnSi", "space_group": "Pnma", "property": "surface energy and work function", "of": {"face": "(1 0 1)", "termination": "ZrSi, with Zr at 0.25 Å beneath it as cut"}, "method": {"name": "r²SCAN on a slab", "program": "dft", "known_error": "In our r²SCAN tests on four faces of Fe and Ni, work functions were 0.25 to 1.0 eV too low, and Fe's mean surface energy matched measurement; other magnets' are untested."}, "notes": ["The slab was started in the crystal's magnetic order, and no other was tried at the face.", "The surface stress is rough: in our test on one face of a metal, it went from 0.8 to 1.9 N/m with the mesh and the thickness.", "The moments are sizes, for each element's outermost atoms, however deep those lie. Each is within a sphere whose radius is about 0.4 of its atom's shortest bond, so a change in that bond at the face changes the value by that alone.", "The cut breaks 15.4 Zr–Mn (3.04 to 3.08 Å), 15.4 Zr–Si (2.76 to 2.85 Å), 15.4 Zr–Zr (3.36 to 3.46 Å) and 5.1 Mn–Si (2.55 Å) bonds per nm², for the two new faces together.", "The slab is bare and stoichiometric. A learned potential (PET-OMat) chose its cut and starting positions, from which r²SCAN relaxed it. A reconstruction may have been missed, and no other thickness was tried.", "The remaining notes are on the crystal's structure and ground state.", "r²SCAN can give a metal moments that are too large, or that the real one lacks, and can choose the wrong order.", "r²SCAN's large moments on Mn made several metals' volumes over 5% too large in our tests."], "caution": "The crystal's structure or ground state is in some doubt; see the notes after the results.", "structure": {"cell": {"a": 6.556, "b": 3.859, "c": 7.702}, "sites": [["Zr", "4c", 0.0228, 0.25, 0.1773], ["Mn", "4c", 0.1459, 0.25, 0.5613], ["Si", "4c", 0.2712, 0.25, 0.8741]], "relaxed_in": "r²SCAN", "starting_structure": "a calculated one from the Materials Project", "slab": {"atoms": 36, "thickness_A": 15.0, "surface_cell": {"a": 3.86, "b": 10.11, "gamma": 90.0}}}, "values": {"surface_energy_J_per_m2": 2.2, "work_function_eV": 3.57, "tensile_surface_stress_averaged_over_directions_N_per_m": 1.2, "outer_atoms_move_out_from_slab_middle_A": {"Si": -0.03, "Zr": -0.11}, "moment_within_spheres_of_topmost_atoms_μB": {"Mn": 3.56}, "their_moment_within_spheres_in_the_crystal_μB": {"Mn": 3.23}}, "ground_state": {"method": "r²SCAN", "program": "dft", "energy_above_hull_meV_per_atom": 0, "magnetic_order": "antiferromagnetic"}, "notes_on_the_results": {"notes": ["The remaining notes are on the crystal's structure and ground state.", "Only estimates put some other structures of this formula higher, so one may still be lower. They rest partly on a stored DFT result in the DFT code's r²SCAN+rVV10, shifted by a fit to the scale of the DFT code's r²SCAN, and partly on a structure that a learned potential relaxed, and DFT didn't."]}, "run_times": {"this_property": ["The learned potential PET-OMat, first guess at the structure, which DFT may not use (12 atoms): 9 s on 4 vCPUs (Intel Xeon).", "The learned potential PET-OMat, screening and relaxations of candidate slabs, 3 runs (at most 96 atoms): from 39 s (1 face) to 3.0 min (13 faces) on 16 vCPUs, summing to 4.3 min.", "r²SCAN relaxation in a fixed cell, 3 runs (spin-polarised, cell with vacuum): from 2.1 min (24 atoms, 60 k-points, 6 steps) to 6.8 min (36 atoms, 40 k-points, 6 steps) on 16 vCPUs, summing to 11 min.", "r²SCAN single point, 5 runs (spin-polarised): from 43 s (12 atoms, 1,134 k-points) to 5.8 min (36 atoms, 84 k-points, cell with vacuum) on 16 vCPUs, summing to 12 min.", "r²SCAN single point (12 atoms, 1,092 k-points, spin-polarised): 7.1 min on 4 vCPUs (Intel Xeon Platinum 8375C).", "Together these used 7.9 vCPU-hours.", "These runs were for 3 cuts of its faces together."]}}